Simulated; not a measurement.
{"formula": "ZnSe2O5", "space_group": "Pbcn", "property": "electric field gradients and quadrupole couplings", "method": {"name": "r²SCAN", "program": "dft", "known_error": "In our tests on 74 crystals, 83 quadrupole couplings of various elements lay typically 10% from the measured ones, and within 25% four times in five, though small ones can be far off."}, "notes": ["The gradients are for atoms at rest. Vzz is the tensor's principal value of largest size. A coupling is the size of eQVzz/h, for the isotope's tabulated quadrupole moment Q (Stone, IAEA, INDC(NDS)-0833, 2021). A site's number counts its element's sites in the structure's order.", "The remaining notes are on the crystal's structure and ground state.", "The gap in r²SCAN is typically 20 to 30% too narrow, by our tests."], "caution": "Some of these results are doubtful; see the notes after them.", "values": {"sites": {"Zn": {"Vzz_1e21_V_per_m2": -1.95, "asymmetry": 0.2, "Vzz_axis": "towards a neighbouring O", "isotope": "67Zn", "quadrupole_coupling_size_MHz": 5.76, "highest_NQR_line_MHz": 1.71}, "Se": {"Vzz_1e21_V_per_m2": -36.8, "asymmetry": 0.47}, "O1": {"Vzz_1e21_V_per_m2": 14.7, "asymmetry": 0.81, "isotope": "17O", "quadrupole_coupling_size_MHz": 9.09, "highest_NQR_line_MHz": 2.48}, "O2": {"Vzz_1e21_V_per_m2": 14.4, "asymmetry": 0.48, "isotope": "17O", "quadrupole_coupling_size_MHz": 8.89, "highest_NQR_line_MHz": 2.56}, "O3": {"Vzz_1e21_V_per_m2": 13.8, "asymmetry": 0.13, "isotope": "17O", "quadrupole_coupling_size_MHz": 8.54, "highest_NQR_line_MHz": 2.55}}}, "structure": {"cell": {"a": 6.801, "b": 10.436, "c": 6.055}, "sites": [["Zn", "4c", 0, 0.0597, 0.25], ["Se", "8d", 0.1319, 0.3453, 0.0296], ["O", "4c", 0, 0.4309, 0.25], ["O", "8d", 0.1579, 0.0668, 0.5448], ["O", "8d", 0.1951, 0.2097, 0.1569]], "relaxed_in": "r²SCAN", "starting_structure": "a calculated one from the Materials Project"}, "ground_state": {"method": "r²SCAN", "program": "dft", "energy_above_hull_meV_per_atom": 0, "magnetic_order": "none"}, "notes_on_the_results": {"notes": ["Where the asymmetry is near 1, Vzz's sign and axis say little."]}, "run_times": {"this_property": ["r²SCAN single point with electric field gradients (32 atoms, 90 k-points): 11 s on 16 vCPUs (AMD EPYC)."]}}